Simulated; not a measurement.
{"formula": "MnGeO", "space_group": "Pmn2_1", "property": "electric field gradients and quadrupole couplings", "method": {"name": "r²SCAN", "program": "dft", "known_error": "In our tests on 74 crystals, none a known magnet or with a U, 83 quadrupole couplings lay typically 10% from the measured ones, but small ones can be far off, and in four salts with nearly degenerate d orbitals Fe's Mössbauer splittings were mostly 1.6 to 3 times too large."}, "notes": ["The gradients are for atoms at rest. Vzz is the tensor's principal value of largest size. A coupling is the size of eQVzz/h, for the isotope's tabulated quadrupole moment Q (Stone, IAEA, INDC(NDS)-0833, 2021).", "The gradients are those of the magnetic state, whose order, uneven filling of the orbitals or slight distortion can give a site a gradient or an asymmetry that the structure's symmetry forbids. Where it makes a site's atoms differ, the largest is given. An NQR line leaves out the hyperfine field of that order, which would split it.", "The remaining notes are on the crystal's structure and ground state.", "Without a U, r²SCAN can turn an insulating oxide or halide with moments into a metal.", "r²SCAN can give a metal moments that are too large, or that the real one lacks, and can choose the wrong order.", "r²SCAN's large moments on Mn made several metals' volumes over 5% too large in our tests."], "caution": "Some of these results are doubtful; see the notes after them.", "structure": {"cell": {"a": 3.023, "b": 5.806, "c": 4.674}, "sites": [["Mn", "2a", 0, 0.1841, 0], ["Ge", "2a", 0, 0.6376, 0.096], ["O", "2a", 0, 0.8686, 0.7958]], "relaxed_in": "r²SCAN", "starting_structure": "a calculated one from the Alexandria database"}, "values": {"sites": {"Mn": {"Vzz_1e21_V_per_m2": -1.15, "asymmetry": 0.5, "Vzz_axis": "at 51° to its shortest bond (to O)", "isotope": "55Mn", "quadrupole_coupling_size_MHz": 9.16, "highest_NQR_line_MHz": 2.63}, "Ge": {"Vzz_1e21_V_per_m2": -16.6, "asymmetry": 0.43, "isotope": "73Ge", "quadrupole_coupling_size_MHz": 78.8, "highest_NQR_line_MHz": 12.9}, "O": {"Vzz_1e21_V_per_m2": 4.42, "asymmetry": 0.72, "isotope": "17O", "quadrupole_coupling_size_MHz": 2.74, "highest_NQR_line_MHz": 0.758}}}, "ground_state": {"method": "r²SCAN", "program": "dft", "energy_above_hull_meV_per_atom": 272, "magnetic_order": "antiferromagnetic"}, "notes_on_the_results": {"notes": ["By Löwdin's projections, Mn's d orbitals hold 5.37 electrons, and dxy + dx²−y² − (dxz + dyz)/2 − dz² is +0.01, with z along the axis of Vzz. These counts move charge from anions to cations, so they compare only between sites with like neighbours, and to about 0.03 electron. A positive imbalance makes Vzz more positive, but uneven p orbitals, which aren't counted, often outweigh it.", "At Ge and O, a coarser mesh of k-points may change the gradient by up to a quarter, or by 0.04 × 10²¹ V/m² where it is small."]}, "run_times": {"this_property": ["r²SCAN single point with electric field gradients, 2 runs (12 atoms, spin-polarised): 24 s (528 k-points) and 48 s (1,120 k-points) on 16 vCPUs (AMD EPYC).", "r²SCAN single point (12 atoms, 528 k-points, spin-polarised): 34 s on 16 vCPUs (AMD EPYC).", "Together these used 28 vCPU-minutes."]}}